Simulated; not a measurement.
{"formula": "Ba4ZrN4", "space_group": "P-1", "property": "Seebeck coefficient against doping and temperature", "of": {"carriers": "holes"}, "method": {"name": "Boltzmann equation at a constant relaxation time, on HSE06's bands with spin–orbit coupling, as our own script fitted them to its levels and r²SCAN's", "program": "The DFT code and BoltzTraP2 26.3.1", "known_error": "In our only tests with gaps over 1 eV in r²SCAN, on three oxides and TiCoSb, whose gaps reach 2.2 eV, it fell short of all 14 measured coefficients, typically by a third."}, "notes": ["BoltzTraP2 interpolated the bands from 280 k-points that symmetry leaves distinct, and misses further points near the edges by about 1 meV.", "Each mass is that of one parabolic band with as many holes and the same conductivity or Seebeck coefficient.", "The values without an axis are for grains of all orientations side by side. In so low a symmetry the axes are the conductivity's principal ones, which are found anew at each doping and temperature.", "While one sign of carrier conducts, the coefficient depends on how the relaxation time changes with energy, and not on its length. The second set of values has scattering in proportion to the density of states, which in doped crystals missed measurements by more, nearly always falling short, and sometimes had the wrong sign.", "The highest power factor is sought among the dopings of 10¹⁷ to 10²¹ per cm³ that give the coefficient the carriers' own sign, and leave the Fermi level within 0.5 eV of the gap.", "Doping only moves the Fermi level in the static crystal's bands, which is crude at 10²¹ per cm³. Phonon drag and polarons are left out, and whether the crystal can be so doped or so heated isn't calculated.", "The remaining notes are on the crystal's structure and ground state.", "The gap in r²SCAN is typically 20 to 30% too narrow, by our tests."], "caution": "Some of these results are doubtful; see the notes after them.", "values": {"net_doping_per_cm3": [1e+18, 1e+19, 1e+20, 1e+21], "seebeck_coefficient_microvolt_per_K": {"300 K": [525, 329, 153, 51], "600 K": [634, 437, 246, 91], "900 K": [699, 501, 306, 129]}, "seebeck_coefficient_with_scattering_by_density_of_states_microvolt_per_K": {"300 K": [461, 266, 95, -32], "600 K": [556, 359, 167, 2], "900 K": [620, 422, 226, 44]}, "seebeck_coefficient_by_axis_microvolt_per_K": {"best conducting": {"300 K": [526, 330, 150, 49], "600 K": [628, 431, 239, 85], "900 K": [693, 494, 299, 124]}, "second": {"300 K": [525, 330, 155, 44], "600 K": [634, 436, 246, 85], "900 K": [695, 497, 301, 121]}, "third": {"300 K": [520, 326, 158, 79], "600 K": [658, 460, 273, 123], "900 K": [730, 532, 338, 161]}}, "conductivity_over_relaxation_time_1e18_per_ohm_m_s": {"300 K": [0.024, 0.24, 2.2, 14], "600 K": [0.018, 0.17, 1.6, 11], "900 K": [0.012, 0.11, 1.1, 7.9]}, "conductivity_over_relaxation_time_by_axis_1e18_per_ohm_m_s": {"best conducting": {"300 K": [0.034, 0.34, 3.2, 18], "600 K": [0.024, 0.24, 2.3, 14], "900 K": [0.015, 0.15, 1.5, 10]}, "second": {"300 K": [0.029, 0.29, 2.8, 17], "600 K": [0.022, 0.22, 2.0, 13], "900 K": [0.014, 0.14, 1.3, 9.5]}, "third": {"300 K": [0.0086, 0.085, 0.77, 6.4], "600 K": [0.0068, 0.067, 0.65, 5.1], "900 K": [0.0051, 0.051, 0.49, 4.0]}}, "undoped_seebeck_coefficient_microvolt_per_K": {"900 K": -540}, "undoped_seebeck_coefficient_with_scattering_by_density_of_states_microvolt_per_K": {"900 K": -682}, "undoped_seebeck_coefficient_by_axis_microvolt_per_K": {"best conducting": {"900 K": -932}, "second": {"900 K": -405}, "third": {"900 K": -53}}, "undoped_conductivity_over_relaxation_time_1e18_per_ohm_m_s": {"900 K": 8.2e-05}, "undoped_conductivity_over_relaxation_time_by_axis_1e18_per_ohm_m_s": {"best conducting": {"900 K": 0.0001}, "second": {"900 K": 9.1e-05}, "third": {"900 K": 5.5e-05}}, "undoped_carriers_of_each_sign_per_cm3": {"900 K": 1900000000000000.0}, "fermi_level_below_the_valence_band_top_eV": {"300 K": [-0.09, -0.03, 0.05, 0.19], "600 K": [-0.26, -0.14, -0.01, 0.16], "900 K": [-0.46, -0.28, -0.1, 0.11]}, "conductivity_mass_in_electron_masses": {"300 K": [1.2, 1.2, 1.3, 2.0], "600 K": [1.6, 1.6, 1.7, 2.7], "900 K": [2.4, 2.5, 2.6, 3.6]}, "seebeck_mass_in_electron_masses": {"300 K": [1.3, 1.3, 1.4, 1.7], "600 K": [1.5, 1.5, 1.5, 1.6], "900 K": [1.6, 1.6, 1.7, 1.6]}, "highest_power_factor_over_relaxation_time_1e10_W_per_m_K2_s": {"300 K": 5.4, "600 K": 12, "900 K": 15}, "doping_at_that_power_factor_per_cm3": {"300 K": 2e+20, "600 K": 3e+20, "900 K": 5e+20}, "seebeck_coefficient_at_that_power_factor_microvolt_per_K": {"300 K": 121, "600 K": 163, "900 K": 181}, "gap_of_these_bands_eV": 1.84}, "structure": {"cell": {"a": 6.857, "b": 6.87, "c": 9.99, "alpha": 71.71, "beta": 78.7, "gamma": 65.79}, "sites": [["Ba", "2i", 0.2152, 0.4766, 0.118], ["Ba", "2i", 0.2367, 0.9204, 0.3378], ["Ba", "2i", 0.2453, 0.2618, 0.5351], ["Ba", "2i", 0.2824, 0.008, 0.9368], ["Zr", "2i", 0.2801, 0.6578, 0.7419], ["N", "2i", 0.0366, 0.8265, 0.8725], ["N", "2i", 0.1114, 0.6786, 0.5785], ["N", "2i", 0.4486, 0.3462, 0.8746], ["N", "2i", 0.487, 0.832, 0.6858]], "relaxed_in": "r²SCAN", "starting_structure": "a calculated one from the Materials Project"}, "ground_state": {"method": "r²SCAN", "program": "dft", "energy_above_hull_meV_per_atom": 20, "magnetic_order": "none"}, "notes_on_the_results": {"notes": ["The bands are r²SCAN's, corrected by a fit to HSE06's own levels at 49 k-points. Near the edges the fit misses a point that is left out of it by about 12 meV, on average.", "The bands have a gap of 1.84 eV, against a gap of 1.30 eV in r²SCAN with spin–orbit coupling.", "Within 0.3 eV of their top, the valence bands have maxima at the zone-boundary point k = (0.5, 0.5, 0) (one valley), at a point near k = (0.1, 0.07, −0.13) (2 valleys, 0.16 eV lower) and at a point near k = (0.4, 0.35, 0.12) (2 valleys, 0.28 eV lower). Here k is in the reciprocal axes of the conventional cell. Near the valence band's top the fit misses one of HSE06's own levels by 34 meV, so a valley there may be only the fit's, and the holes' masses and coefficients may be well off. Valleys with a barrier of under 15 meV between them count as one.", "The undoped values hang on the gap, and the coefficient above all on the assumption that electrons and holes have the same relaxation time. At 900 K they hold only for a perfect crystal, since a real one's defects can outnumber so few carriers. At 900 K the coefficient can be tens of μV/K off, since the sums count no state over 18 kT from the Fermi level. At 300 and 600 K the gap is too wide for the sums to give them."]}, "run_times": {"this_property": ["r²SCAN+SOC single point with band energies, 6 runs (18 atoms, 24 k-points): from 21 s (bands at 7 k-points) to 97 s (bands at 80 k-points) on 16 vCPUs (Intel Xeon), summing to 6.2 min.", "Gaussian-process model of a hybrid's correction to the bands, 4 runs: 1 to 3 s each on 4 vCPUs (AMD EPYC), summing to 8 s.", "HSE06+SOC single point with band energies, 4 runs (18 atoms, 12 k-points, light settings): from 1.7 min to 2.5 min (both of those: bands at 9 k-points) on 32 vCPUs (Intel Xeon), summing to 8.3 min.", "BoltzTraP2, band interpolation and Boltzmann transport (18 atoms, 17 bands, 280 irreducible k-points): 5 s on 4 vCPUs (AMD EPYC).", "BoltzTraP2, band interpolation and search for valleys (18 atoms, 17 bands, 280 irreducible k-points): 3 s on 4 vCPUs (AMD EPYC).", "Together these used 6.1 vCPU-hours."]}}